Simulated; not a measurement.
{"formula": "V5Cr4Co", "space_group": "P4/mmm", "property": "magnetic moments under pressure", "method": {"name": "r²SCAN, from cells of slightly less and more volume with the shape and atoms relaxed, at 0 K", "program": "dft", "known_error": "In our tests of r²SCAN on three strongly magnetic metals, the net moment's fall with pressure was within 12% of the measured one in two of them, but three times too small in YFe₂, and in 29 crystals whose d ln m/d ln V was 1 or more, another meta-GGA found no magnetic order in half, and typically differed by a factor of two in the rest."}, "notes": ["r²SCAN can give V, Cr or Mn moments that are too large, or that the real metal lacks, and may then make it far too soft. In one test, on ten metals in which a third or more of the atoms were of those elements and had at least 1 μB, three bulk moduli were 24 to 43% below the measured ones, and the rest within 18%.", "The remaining notes are on the crystal's structure and ground state.", "r²SCAN puts the magnetic metals Cr, Fe and Co too low in energy beside many of their compounds, so one that has been made can seem unstable, most of all where that element is among its competing phases.", "r²SCAN can give a metal moments that are too large, or that the real one lacks, and can choose the wrong order."], "structure": {"cell": {"a": 2.928, "c": 14.56}, "sites": [["V", "1a", 0, 0, 0], ["V", "2g", 0, 0, 0.203], ["V", "2g", 0, 0, 0.401], ["Cr", "2h", 0.5, 0.5, 0.1013], ["Cr", "2h", 0.5, 0.5, 0.3037], ["Co", "1d", 0.5, 0.5, 0.5]], "relaxed_in": "r²SCAN", "starting_structure": "a calculated one from the Alexandria database"}, "values": {"log_moment_slope_with_log_volume": 4.67, "hydrostatic_bulk_modulus_GPa": 153}, "ground_state": {"method": "r²SCAN", "program": "dft", "energy_above_hull_meV_per_atom": 47, "magnetic_order": "ferrimagnetic"}, "notes_on_the_results": {"notes": ["With 2% less and more volume (steps of 0.02 in ln V), and the shape and atoms relaxed, in the same magnetic order, the pressure changes by +3.24 and −2.87 GPa, which is a bulk modulus of 153 GPa. Each 1% of volume changes a by 0.33% and c by 0.35%.", "The integral of the spin density's size, which is 1.22 μB per atom, changes by −9.42% when squeezed and by +9.26% when stretched, so d ln m/d ln V is 4.67. The net moment changes by −0.014 and +0.001 μB per formula unit."]}, "run_times": {"this_property": ["r²SCAN relaxation in a fixed cell, 5 runs (10 atoms, 864 k-points, spin-polarised): from 21 s (1 step) to 32 s (3 steps) on 16 vCPUs (AMD EPYC), summing to 2.2 min."]}}